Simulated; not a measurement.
{"formula": "CaTi2SnO6", "space_group": "Amm2", "property": "lattice thermal conductivity", "of": {"temperature_K": 600}, "method": {"name": "the phonons' Boltzmann equation with three-phonon, four-phonon and isotope scattering, and wave-like tunnelling between branches, on forces from r²SCAN", "program": "The DFT code, phono3py 4.13 and FourPhonon 1.3, with our own scripts for the force constants", "known_error": "In our test of r²SCAN near 300 K on 7 crystals with such strongly damped phonons, it was typically a factor of 1.4 from the measured value, and mostly too low."}, "notes": ["The crystal is taken as perfectly ordered, and any mixing of its elements on one kind of site, as in a solid solution, would usually lower the conductivity, and greatly if their masses differ widely.", "The conductivity is a mean over directions, for the perfect lattice as it is at 0 K, whether or not that survives to this temperature.", "The force constants were fitted to the forces in 142 randomly displaced supercells, with Born charges found by perturbation theory with r²SCAN.", "The strongest bonds set the cubic forces' share, which says little of a loosely held atom.", "The carriers' medians are weighted by the heat that each mode carries, and that of the free path needn't be the product of the other two. These medians follow whichever modes still carry the heat, so more scattering can raise them.", "Branches are counted from the lowest at each wavevector.", "The phonons' mesh has 910 wavevectors, and a listed mode's share of the heat is that of all its equivalent wavevectors together. The modes nearest Γ also stand for the longer waves that the mesh misses, so their shares, and those of the lowest frequencies, depend on the mesh.", "Tunnelling between branches is in the conductivity, and is left out of the shares of the heat and of the medians.", "An element's sites are numbered in the order in which the structure lists them.", "Wavevectors q are in the reciprocal axes of the conventional cell.", "The values leave out spin–orbit coupling.", "The remaining notes are on the crystal's structure and ground state.", "The gap in r²SCAN is typically 20 to 30% too narrow, by our tests."], "caution": "Some of these results are doubtful; see the notes after them.", "values": {"conductivity_W_per_m_K": 3.0, "conductivity_by_axis_W_per_m_K": {"a": 3.8, "b": 3.2, "c": 2.1}, "isotopically_pure_conductivity_W_per_m_K": 3.0, "conductivity_in_100_nm_grains_W_per_m_K": 2.7, "conductivity_by_axis_within_one_100_nm_grain_W_per_m_K": {"a": 3.4, "b": 2.8, "c": 1.8}, "frequency_below_which_heat_is_carried_in_100_nm_grains_cm-1": {"50%": 84, "90%": 523}, "percent_of_heat_by_the_lowest_three_branches_in_100_nm_grains": 59, "lattice_thermal_diffusivity_mm2_per_s": 1.0, "isochoric_heat_capacity_MJ_per_m3_K": 3.0, "heat_carriers": {"median_free_path_nm": 8.1, "median_speed_km_per_s": 3.0, "median_lifetime_ps": 3.2, "percent_of_heat_capacity_that_carries_half_the_heat": 1.3}, "frequency_below_which_heat_is_carried_cm-1": {"50%": 74, "90%": 469}, "percent_of_heat_by_frequency_cm-1": {"0 to 100": 62, "100 to 200": 12, "200 to 300": 6, "300 to 400": 7, "400 to 500": 4, "500 to 600": 2, "600 to 700": 2, "over 700": 5}, "percent_of_heat_by_branch": {"1": 23, "2": 21, "3": 21, "4": 2, "5": 2, "6": 1, "7 to 30": 29}, "modes_that_carry_the_most_heat": [{"branch": 3, "at": "q = (0, 0, 1/5)", "equivalent_wavevectors": 2, "frequency_cm-1": 37, "speed_km_per_s": 4.9, "lifetime_ps": 20, "percent_of_heat": 3.0}, {"branch": 3, "at": "q = (0, 1/7, 0)", "equivalent_wavevectors": 2, "frequency_cm-1": 44, "speed_km_per_s": 6.4, "lifetime_ps": 13, "percent_of_heat": 2.8}, {"branch": 2, "at": "q = (0, 1/7, 0)", "equivalent_wavevectors": 2, "frequency_cm-1": 29, "speed_km_per_s": 4.4, "lifetime_ps": 21, "percent_of_heat": 2.1}, {"branch": 3, "at": "q = (1/13, 0, 0)", "equivalent_wavevectors": 2, "frequency_cm-1": 46, "speed_km_per_s": 6.2, "lifetime_ps": 8.8, "percent_of_heat": 2.0}, {"branch": 3, "at": "q = (1/13, 1/7, 0)", "equivalent_wavevectors": 4, "frequency_cm-1": 66, "speed_km_per_s": 6.1, "lifetime_ps": 5.5, "percent_of_heat": 1.9}, {"branch": 3, "at": "q = (0, 1/7, 1/5)", "equivalent_wavevectors": 4, "frequency_cm-1": 55, "speed_km_per_s": 5.3, "lifetime_ps": 6.8, "percent_of_heat": 1.9}, {"branch": 3, "at": "q = (1/13, 1/7, 1/5)", "equivalent_wavevectors": 8, "frequency_cm-1": 74, "speed_km_per_s": 5.1, "lifetime_ps": 4.0, "percent_of_heat": 1.8}, {"branch": 1, "at": "q = (0, 1/7, 1/5)", "equivalent_wavevectors": 4, "frequency_cm-1": 27, "speed_km_per_s": 2.9, "lifetime_ps": 21, "percent_of_heat": 1.8}], "heat_capacity_weighted_anharmonic_linewidth_percent_of_frequency": 5.7, "cubic_forces_at_classical_thermal_displacements_percent_of_harmonic": 22, "four_phonon_percent_of_heat_carrying_phonons_scattering": 10, "tunnelling_percent_of_conductivity": 25}, "structure": {"cell": {"a": 3.711, "b": 7.502, "c": 9.218}, "sites": [["Ca", "2a", 0, 0, 0], ["Ti", "4e", 0.5, 0.2485, 0.281], ["Sn", "2a", 0, 0, 0.4975], ["O", "2b", 0.5, 0, 0.366], ["O", "2b", 0.5, 0, 0.8191], ["O", "4d", 0, 0.2383, 0.3482], ["O", "4e", 0.5, 0.1964, 0.0974]], "relaxed_in": "r²SCAN", "starting_structure": "a calculated one, made by putting other elements into a structure from the Materials Project or the Crystallography Open Database and relaxing it with the learned potential PET-OMat"}, "ground_state": {"method": "r²SCAN", "program": "dft", "energy_above_hull_meV_per_atom": 39, "magnetic_order": "none"}, "notes_on_the_results": {"notes": ["The conductivity would be 10% higher without four-phonon scattering, and unchanged in the relaxation-time approximation.", "Our own correction for the longest sound waves, which phono3py's mesh samples poorly, gives 9% of the conductivity.", "The grains' walls are taken to scatter every phonon. The conductivity in grains includes 0.75 W/(m K) of tunnelling, which was calculated again with the walls' scattering added to the modes' widths. The values by axis within one grain include tunnelling.", "Tunnelling isn't calculated again for the mean values without four-phonon scattering and with one isotope of each element, but is held at 0.74 W/(m K).", "By the fitted force constants, the lowest optical mode at Γ is 108 cm⁻¹, with 35% of its kinetic energy on Sn, 34% on Ti, 21% on O (12% on O4) and 10% on Ca; and the lowest mode of the waves that double the cell, at the zone-boundary point q = (0, 0, 1), is 71 cm⁻¹, moving the atoms mostly along b, with 65% of its kinetic energy on Sn, 15% on Ti and 14% on O. A mode can be low because its atoms are heavy, so these shares needn't show which atom is held most loosely.", "At 600 K its phonons are strongly damped. Heat then also shifts their frequencies, which is left out, and can change the value by a third or more.", "A separate calculation of its harmonic spectrum, by frozen waves, found no imaginary mode at its own wavevectors."]}, "run_times": {"this_property": ["Drawing of randomly displaced supercells: 2 s on 4 vCPUs (AMD EPYC).", "r²SCAN single point, 98 runs: from 8 s (30 atoms, 18 k-points) to 2.3 min (50 atoms, 10 k-points) on 4 vCPUs, summing to 48 min.", "r²SCAN single point, 46 runs: from 4 s (40 atoms, 18 k-points) to 24 s (50 atoms, 12 k-points) on 16 vCPUs, summing to 7.5 min.", "r²SCAN single point, 2 runs (50 atoms, 18 k-points): 3 s each on one H100 GPU.", "r²SCAN DFPT permittivity and Born charges with their ground state (10 atoms, 120 k-points, further k-points of its own for the field's response): 40 s on 4 vCPUs (Intel Xeon Platinum 8124M).", "phono3py and FourPhonon, phonon Boltzmann transport with three-phonon scattering and randomly sampled four-phonon processes, after a fit of force constants to given forces (10 atoms, 910 three-phonon q-points): 4.1 min on 16 vCPUs (AMD EPYC).", "Together these used 6.3 vCPU-hours and 7 s of an H100."]}}